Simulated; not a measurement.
{"formula": "ZrTa2AlC2", "space_group": "P6_3/mmc", "property": "Bader charges", "method": {"name": "r²SCAN, with Bader's analysis of the density", "program": "our DFT code", "known_error": "In our tests on over 100 crystals, our DFT code's and VASP's mean charges of an element differed by 0.01 e in the median, and by about 0.3 e at most, in perchlorates, where our DFT code's match a calculation with all the electrons."}, "notes": ["A Bader charge is not an oxidation state: in a salt it's usually smaller, and in an alloy it also counts how the atoms share the space.", "Our own script averages the atoms' charges, and gives any maximum of the density on a bond between two like atoms of a non-metal or metalloid to those atoms.", "Electrons between the atoms, as in an electride, count as an atom's unless the density has a maximum there.", "The values leave out spin–orbit coupling."], "values": {"mean_charges_e": {"Zr": 1.86, "Ta": 1.13, "Al": -0.13, "C": -1.99}, "mean_basin_volumes_Å3": {"Zr": 11.3, "Ta": 15.3, "Al": 17.1, "C": 12.3}}, "structure": {"cell": {"a": 3.163, "c": 19.276}, "sites": [["Zr", "2a", 0, 0, 0], ["Ta", "4f", "1/3", "2/3", 0.1361], ["Al", "2b", 0, 0, 0.25], ["C", "4f", "1/3", "2/3", 0.5756]], "relaxed_in": "r²SCAN", "starting_structure": "a calculated one, made by putting other elements into a structure from the Materials Project or the Crystallography Open Database and relaxing it with the learned potential PET-OMat"}, "ground_state": {"method": "r²SCAN", "program": "our DFT code", "energy_above_hull_meV_per_atom": 6, "magnetic_order": "none"}, "run_times": {"this_property": ["Our DFT code, r²SCAN single point with Bader charges (12 atoms, 768 k-points): 30 s on 4 vCPUs (AMD EPYC)."]}}